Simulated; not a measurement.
{"fragment": "MeCpH", "formula": "C6H8", "abbreviations": {"MeCpH": "1-methylcyclopentadiene, C6H8"}, "face": "Rh(111)", "about": "Part of a network of reactions for the thermal atomic layer deposition of Rh on itself. The slab was cut from the crystal at rev-vdW-DF2's lattice (a = 3.811 Å), and is 6.6 Å thick, with its lowest 50% of atoms held. In rev-vdW-DF2's tests of this slab with Cl, CO and an adatom, a finer k-mesh than the energies' moved an energy of adsorption by up to 0.01 eV (0.6%), a wider cell (where the site was the same) by 0.04 eV (2.1%), and more held layers by 0.06 eV (3.0%), where the percentages are of those energies' mean size. The clean slab has no moment in rev-vdW-DF2, but r²SCAN+rVV10 has a magnetic state that is 3 meV an atom lower, which isn't used.", "method": "Plane-wave PAW DFT. rev-vdW-DF2 made the structures and vibrations, from starts that learned potentials proposed, and r²SCAN+rVV10, optB88-vdW and RPBE are single points on those structures. optB88-vdW is close kin to rev-vdW-DF2, so their agreement shows little, and RPBE has no dispersion, so it binds large fragments too weakly. A star marks what is adsorbed. Each fragment is alone in its cell on a clean face, where a film that grows is crowded and rough. Energies are electronic, with no zero-point energy unless they say so. The slab is Rh64, with its lowest 32 atoms held, in a cell of 1.01 nm² by 25 Å, with a dipole correction. Its k-mesh is 2×2 shifted for structures and 3×3 shifted for energies, which are extrapolated from a Gaussian smearing of 0.2 eV. Each energy had a search for lower electronic states. rev-vdW-DF2's also tested for a magnet, and the other methods have spin only where it found one. Free molecules and solids were relaxed in rev-vdW-DF2 too, in cells and meshes of their own, and each method has one cutoff for them and the slab. Atoms count as bonded within 1.22 times the sum of their covalent radii plus 0.1 Å, and hollows of different stacking aren't told apart. Wavenumbers are with the slab held still, so by the reduced mass the stretch of a bond to one of its atoms is too low, by up to about half where that atom is much the lighter.", "search": "The learned potential PET-MAD relaxed 112 starts, which were made by docking it at random sites. It then tried 96 changes to the lowest. Another learned potential relaxed 144 more starts. DFT relaxed 3 of the proposed structures.", "known_errors": ["Against 9 binding energies of H, O and small molecules on Ru, Rh and Ir, derived from measurements, the mean absolute error was 0.33 eV (29% of the mean size) in rev-vdW-DF2, 0.49 (43%) in r²SCAN+rVV10, 0.33 (29%) in optB88-vdW and 0.29 (25%) in RPBE. In rev-vdW-DF2, all of them were too strong. RPBE's error is mostly that of NH₃ and two alkanes, which it binds too weakly or not at all. In rev-vdW-DF2, 7 differences between them of over 0.2 eV (0.61 on average) were 25% off, and 100% had the right sign. So rev-vdW-DF2 missed our pass mark (0.2 eV and 25%, with differences under 50% off and 85% right in sign). Trends between faces are barely tested. No measured case had a halogen, a precursor or a large ligand, or was on Mo or a compound.", "A random 75 early fragments were searched again, about three times as hard and from another seed. In rev-vdW-DF2 that found a state over 0.1 eV lower (3% of a mean formation energy) in 6 of them, by at most 0.8 eV. The larger ones among them had had about 50 to 65 starts on PET-MAD, where later ones have 112."], "first_starts_that_became_something_else_on_PET-MAD": {"cyclo[C(CH3)CH2CHCCH]* + H*": 3, "cyclo[C(CH3)CCCHCH2]* + 2 H*": 1}, "adsorption_energy_eV": {"reaction": "MeCpH(g) → MeCpH*", "rev-vdW-DF2": -2.37, "r²SCAN+rVV10": -2.77, "optB88-vdW": -2.29, "RPBE": -0.65, "range": "2.12 eV, 105% of their mean size (0.48 eV without RPBE)", "signs": "agree"}, "formation_energy_eV": {"reaction": "6 CH4(g) → MeCpH* + 8 H2(g)", "rev-vdW-DF2": 4.1, "r²SCAN+rVV10": 4.54, "optB88-vdW": 4.16, "RPBE": 6.48, "range": "2.38 eV, 49% of their mean size (0.44 eV without RPBE)", "signs": "agree"}, "desorption": {"about": "Whole, by detailed balance with an ideal gas, assuming that every collision sticks with no barrier, on 15 sites a nm². It may react sooner. The adsorbate's atoms vibrate harmonically on a rigid slab, with imaginary modes and those under 50 cm⁻¹ raised to that, which understates the entropy of what is loosely bound.", "°C": [200, 300, 400], "rev-vdW-DF2_zero_point_change_on_adsorbing_eV": -0.01, "free_energy_of_adsorption_at_10_Pa_eV": {"rev-vdW-DF2": [-0.97, -0.68, -0.39], "r²SCAN+rVV10": [-1.37, -1.08, -0.79], "optB88-vdW": [-0.89, -0.6, -0.31], "RPBE": [0.75, 1.04, 1.33]}, "log10_rate_constant_per_s": {"rev-vdW-DF2": [-6.4, -2.1, 1.0], "r²SCAN+rVV10": [-10.7, -5.6, -2.0], "optB88-vdW": [-5.5, -1.3, 1.6], "RPBE": [11.9, 13.1, 13.8], "range": [22.6, 18.7, 15.8], "range_without_RPBE": [5.2, 4.3, 3.6]}}, "in_rev-vdW-DF2": {"bonded": "C to 1 Rh (×4)", "bonds_to_the_slab_Å": {"C5–Rh(s)": [2.17], "C6–Rh(s)": [2.25], "C8–Rh(s)": [2.13], "C10–Rh(s)": [2.11]}, "own_bonds_Å": {"C1–C5": 1.5, "C5–C6": 1.44, "C6–C8": 1.47, "C8–C10": 1.49, "C5–C12": 1.52, "C10–C12": 1.53}, "bader_charge_e": -0.11, "bader_charges_e": {"C1": 0.02, "C5": -0.05, "C6": -0.11, "C8": -0.09, "C10": -0.09, "C12": 0.03}, "work_function_eV": {"clean": 5.43, "with_it": 4.43}, "d_band_centre_of_the_bonded_atoms_when_clean_eV": -1.77, "largest_move_of_a_slab_atom_Å": 0.19, "wavenumbers_cm-1": "73 100 118 183 239 250 303 333 405 456 560 583 714 770 805 854 879 895 918 936 974 994 1003 1082 1125 1195 1212 1254 1278 1349 1363 1397 1401 1425 2786 2826 2881 2928 2972 2995 3013 3018", "poses_and_their_eV_above_it_on_the_structures_mesh": [["C to 1 Rh (×4)", 0.0], ["C to 1 Rh (×4)", 0.05], ["C to 1 Rh (×4); H to 1 Rh", 0.06]], "structure_Å": "C1 0.00 0.00 2.95; H2 -0.88 0.60 2.68; H3 0.03 -0.10 4.05; H4 0.90 0.56 2.65; C5 -0.04 -1.36 2.32; C6 -1.25 -2.10 2.13; H7 -2.24 -1.70 2.38; C8 -0.98 -3.54 2.08; H9 -1.64 -4.25 2.60; C10 0.50 -3.70 2.14; H11 0.88 -4.61 2.61; C12 1.05 -2.37 2.66; H13 2.06 -2.09 2.29; H14 1.15 -2.41 3.77; Rh(s) -0.35 -1.44 0.18; Rh(s) -1.66 -3.86 0.08; Rh(s) 1.02 -3.85 0.09"}, "run_times": ["a search for a fragment's poses with the learned potential PET-MAD (78 atoms): 633 s on 16 vCPUs (Intel Xeon).", "relaxations with a learned potential, and not DFT (78 atoms): 20 s on one shared H100.", "rev-vdW-DF2 relaxation of a slab, 4 runs (64 to 78 atoms): 27 to 183 s each on 16 vCPUs (AMD EPYC, Intel Xeon).", "rev-vdW-DF2 single point on a slab, with a search for lower electronic states, 3 runs (64 to 78 atoms): 18 to 544 s each on 16 vCPUs (AMD EPYC, Intel Xeon).", "r²SCAN+rVV10 single point on a slab, with a search for lower electronic states, 2 runs (64 to 78 atoms): 101 to 335 s each on 16 vCPUs (AMD EPYC, Intel Xeon).", "optB88-vdW single point on a slab, with a search for lower electronic states, 2 runs (64 to 78 atoms): 40 to 62 s each on 16 vCPUs (AMD EPYC).", "RPBE single point on a slab, with a search for lower electronic states, 2 runs (64 to 78 atoms): 29 to 57 s each on 16 vCPUs (AMD EPYC).", "rev-vdW-DF2 force constants of an adsorbate by finite differences in the DFT code, 3 runs (78 atoms): 526 to 1,578 s each on 16 vCPUs (AMD EPYC, Intel Xeon)."]}